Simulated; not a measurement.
{"formula": "RbK3(TeO3)2", "space_group": "P-3", "property": "electric field gradients and quadrupole couplings", "method": {"name": "r²SCAN", "program": "dft", "known_error": "In our tests on 74 crystals, 83 quadrupole couplings of various elements lay typically 10% from the measured ones, and within 25% four times in five, though small ones can be far off."}, "notes": ["The gradients are for atoms at rest. Vzz is the tensor's principal value of largest size. A coupling is the size of eQVzz/h, for the isotope's tabulated quadrupole moment Q (Stone, IAEA, INDC(NDS)-0833, 2021). A site's number counts its element's sites in the structure's order.", "Spin–orbit coupling is left out, which can move the gradients at and beside Te. In our tests it moved some heavy elements' by next to nothing, and Bi's in Bi₂Se₃ by over half.", "The remaining notes are on the crystal's structure and ground state.", "The gap in r²SCAN is typically 20 to 30% too narrow, by our tests."], "structure": {"cell": {"a": 6.36, "c": 7.241}, "sites": [["Rb", "1a", 0, 0, 0], ["K", "1b", 0, 0, 0.5], ["K", "2d", "1/3", "2/3", 0.3771], ["Te", "2d", "1/3", "2/3", 0.8433], ["O", "6g", 0.1048, 0.3838, 0.7256]], "relaxed_in": "r²SCAN", "starting_structure": "a calculated one, made by putting other elements into a structure from the Materials Project or the Crystallography Open Database and relaxing it with the learned potential PET-OMat"}, "values": {"sites": {"Rb": {"Vzz_1e21_V_per_m2": -4.46, "asymmetry": 0.0, "isotope": "87Rb", "quadrupole_coupling_size_MHz": 14.4, "highest_NQR_line_MHz": 7.2}, "K1": {"Vzz_1e21_V_per_m2": -0.21, "asymmetry": 0.0, "Vzz_axis": "along c", "isotope": "39K", "quadrupole_coupling_size_MHz": 0.304, "highest_NQR_line_MHz": 0.152}, "K2": {"Vzz_1e21_V_per_m2": 1.07, "asymmetry": 0.0, "Vzz_axis": "along c", "isotope": "39K", "quadrupole_coupling_size_MHz": 1.56, "highest_NQR_line_MHz": 0.779}, "Te": {"Vzz_1e21_V_per_m2": -38.8, "asymmetry": 0.0}, "O": {"Vzz_1e21_V_per_m2": 10.6, "asymmetry": 0.08, "isotope": "17O", "quadrupole_coupling_size_MHz": 6.54, "highest_NQR_line_MHz": 1.96}}}, "ground_state": {"method": "r²SCAN", "program": "dft", "energy_above_hull_meV_per_atom": 6, "magnetic_order": "none"}, "run_times": {"this_property": ["r²SCAN single point with electric field gradients (12 atoms, 144 k-points): 6 s on 4 vCPUs (AMD EPYC)."]}}